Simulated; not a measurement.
{"formula": "AgInMo2O8", "space_group": "P-3m1", "property": "infrared spectrum", "method": {"name": "r²SCAN, from the harmonic vibrations at Γ and the Born charges", "program": "dft", "known_error": "In our tests of r²SCAN on 200 measured infrared and Raman lines of 41 crystals, half of the frequencies were within 1.6% and nine in ten within 7%, soft ones worst, but no intensity was compared with a measurement."}, "notes": ["By symmetry, the optical modes are 4A1g + 5Eg, seen in Raman spectra alone; 5A2u + 6Eu, seen in infrared spectra alone; and A1u + A2g, seen in neither.", "Only a few kinds of bond are examined in naming a mode's motion, so it may also stretch others.", "The lines are at their harmonic, transverse frequencies, and a negative one is imaginary. Stability away from Γ wasn't calculated. Intensities are areas, averaged over directions and for a mole of the formula as it's written. A relative one has the largest as 100, and is null where symmetry forbids the line. Brackets give the direction of the field that is absorbed. Only the main shares of the kinetic energy are given.", "The remaining notes are on the crystal's structure and ground state.", "r²SCAN puts Cu's and Ag's filled d levels too high, so such a compound's gap is typically 0.8 to 1.5 eV too narrow, and can close."], "caution": "Some of these results are doubtful; see the notes after them.", "structure": {"cell": {"a": 5.83, "c": 6.509}, "sites": [["Ag", "1a", 0, 0, 0], ["In", "1b", 0, 0, 0.5], ["Mo", "2d", "1/3", "2/3", 0.21], ["O", "2d", "1/3", "2/3", 0.9472], ["O", "6i", 0.1653, 0.8347, 0.2959]], "relaxed_in": "r²SCAN", "starting_structure": "a calculated one from the Alexandria database"}, "values": {"infrared_active_lines": 11, "strongest_line_cm-1": null, "as_calculated_for_the_unstable_structure": {"strongest_line_cm-1": 815, "its_intensity_km_per_mol": 6258, "total_intensity_km_per_mol": 8908, "highest_polar_longitudinal_frequency_cm-1": 984, "lines": [{"frequency_cm-1": -49, "symmetry": "Eg", "relative_intensity": null, "raman_active": true, "kinetic_energy": "O 86%", "motion": "turns MoO₄ groups"}, {"frequency_cm-1": 54, "symmetry": "Eu (⊥ c)", "relative_intensity": 0, "raman_active": false, "kinetic_energy": "Ag 76%"}, {"frequency_cm-1": 78, "symmetry": "A2g", "relative_intensity": null, "raman_active": false, "kinetic_energy": "O 100%", "motion": "turns MoO₄ groups"}, {"frequency_cm-1": 108, "symmetry": "Eu (⊥ c)", "relative_intensity": 2, "raman_active": false, "kinetic_energy": "O 90%", "motion": "turns MoO₄ groups"}, {"frequency_cm-1": 118, "symmetry": "A1u", "relative_intensity": null, "raman_active": false, "kinetic_energy": "O 100%", "motion": "turns MoO₄ groups"}, {"frequency_cm-1": 119, "symmetry": "A2u (∥ c)", "relative_intensity": 0, "raman_active": false, "kinetic_energy": "Ag 76%, Mo 18%"}, {"frequency_cm-1": 135, "symmetry": "Eg", "relative_intensity": null, "raman_active": true, "kinetic_energy": "O 56%, Mo 44%", "motion": "shifts MoO₄ groups"}, {"frequency_cm-1": 159, "symmetry": "A1g", "relative_intensity": null, "raman_active": true, "kinetic_energy": "Mo 76%, O 24%", "motion": "shifts MoO₄ groups"}, {"frequency_cm-1": 192, "symmetry": "Eu (⊥ c)", "relative_intensity": 10, "raman_active": false, "kinetic_energy": "In 59%, O 34%"}, {"frequency_cm-1": 227, "symmetry": "A2u (∥ c)", "relative_intensity": 1, "raman_active": false, "kinetic_energy": "In 71%, Mo 20%"}, {"frequency_cm-1": 295, "symmetry": "Eu (⊥ c)", "relative_intensity": 1, "raman_active": false, "kinetic_energy": "O 93%", "motion": "bends MoO₄ groups"}, {"frequency_cm-1": 308, "symmetry": "Eg", "relative_intensity": null, "raman_active": true, "kinetic_energy": "O 100%", "motion": "bends MoO₄ groups"}, {"frequency_cm-1": 323, "symmetry": "A2u (∥ c)", "relative_intensity": 6, "raman_active": false, "kinetic_energy": "O 84%", "motion": "bends MoO₄ groups"}, {"frequency_cm-1": 341, "symmetry": "Eg", "relative_intensity": null, "raman_active": true, "kinetic_energy": "O 79%, Mo 21%", "motion": "bends MoO₄ groups"}, {"frequency_cm-1": 342, "symmetry": "Eu (⊥ c)", "relative_intensity": 0, "raman_active": false, "kinetic_energy": "O 69%, Mo 24%", "motion": "bends MoO₄ groups"}, {"frequency_cm-1": 347, "symmetry": "A1g", "relative_intensity": null, "raman_active": true, "kinetic_energy": "O 95%", "motion": "bends MoO₄ groups"}, {"frequency_cm-1": 767, "symmetry": "Eg", "relative_intensity": null, "raman_active": true, "kinetic_energy": "O 79%, Mo 21%", "motion": "stretches Mo–O antisymmetrically"}, {"frequency_cm-1": 815, "symmetry": "Eu (⊥ c)", "relative_intensity": 100, "raman_active": false, "kinetic_energy": "O 82%, Mo 18%", "motion": "stretches Mo–O antisymmetrically"}, {"frequency_cm-1": 904, "symmetry": "A2u (∥ c)", "relative_intensity": 20, "raman_active": false, "kinetic_energy": "O 86%", "motion": "stretches Mo–O antisymmetrically"}, {"frequency_cm-1": 941, "symmetry": "A1g", "relative_intensity": null, "raman_active": true, "kinetic_energy": "O 82%, Mo 18%", "motion": "stretches Mo–O antisymmetrically"}, {"frequency_cm-1": 972, "symmetry": "A1g", "relative_intensity": null, "raman_active": true, "kinetic_energy": "O 99%", "motion": "stretches Mo–O symmetrically"}, {"frequency_cm-1": 977, "symmetry": "A2u (∥ c)", "relative_intensity": 0, "raman_active": false, "kinetic_energy": "O 95%", "motion": "stretches Mo–O"}]}}, "ground_state": {"method": "r²SCAN", "program": "dft", "energy_above_hull_meV_per_atom": 27, "magnetic_order": "none"}, "notes_on_the_results": {"notes": ["No line or strength counts as a value, since the structure is unstable.", "The Born charges, as means over directions and each element's atoms, are 1.42 for Ag, 4.55 for In, 4.03 for Mo and −1.75 for O. A line's dipole needn't follow from the mean Born charges, since their principal values run from 3.11 to 4.49 for Mo and from −4.08 to −0.64 for O.", "An imaginary frequency means that in r²SCAN the crystal would distort along that vibration. Moving the atoms along the vibration at 49i cm⁻¹ would lower the space group to C2/m, or further, depending on how its components are combined.", "The remaining notes are on the crystal's structure and ground state.", "Another structure of this formula, one from the Materials Project in space group C2, lies 7 meV per atom below the crystal."]}, "run_times": {"this_property": ["r²SCAN DFPT Γ-point phonons, permittivity and Born charges with their ground state (12 atoms, 4×4×4 k-mesh, further k-points of its own for the field's response): 31 s on 16 vCPUs (Intel Xeon)."]}}